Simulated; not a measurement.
{"formula": "BaAu2SnS4", "space_group": "C222_1", "property": "point defect", "of": {"defect": "Ba on Sn's site"}, "method": {"name": "r²SCAN+rVV10 supercell at one k-point, searched from several starting structures in PBEsol, corrected for its size, and set against HSE06's band edges", "program": "VASP 6.6.1, with our DFT code for the band edges and the permittivity, and pydefect 0.10.1 for the correction", "known_error": "This sort of defect wasn't checked systematically, but donors' levels deeper than 0.1 eV were 0.4 eV from measured ones on average, and anion vacancies' 0.6 eV; formation energies were 0.5 eV off for Schottky and Frenkel pairs, nearly all in halides, and a like calculation of neutral oxygen vacancies was 0.8 eV off."}, "notes": ["Charges from +4 to −2 were calculated, in a supercell of 48 atoms whose images lie 11.0 Å apart. There, at one mean-value k-point, away from Γ, VASP relaxed 22 defect structures with PBEsol, and then, with r²SCAN+rVV10, the best at each charge that the defect held. A relaxation stops, often at its first step in the second functional, once it is predicted to gain under 4 meV more in the first or 8 meV in the second, and that gain is counted. One that runs out of steps may have up to 50 meV left. The size correction (after Kumagai and Oba) uses a static permittivity of 9.9 to 13.0 by axis.", "Only the nearest neighbours are listed, so longer bonds may be left out."], "caution": "Some of these results are doubtful; see the notes after them.", "structure": {"cell": {"a": 6.709, "b": 10.991, "c": 10.955}, "sites": [["Ba", "4b", 0, 0.2201, 0.25], ["Au", "8c", 0.003, 0.0932, 0.5971], ["Sn", "4a", 0.499, 0, 0], ["S", "8c", 0.2152, 0.3222, 0.0055], ["S", "8c", 0.2137, 0.4885, 0.3202]], "relaxed_in": "r²SCAN+rVV10", "starting_structure": "a calculated one from the Open Quantum Materials Database"}, "values": {"stable_charges": null, "transition_levels": null, "formation_energy_with_fermi_level_at_valence_band_top_eV": null, "formation_energy_with_fermi_level_in_mid_gap_eV": null}, "ground_state": {"method": "r²SCAN+rVV10", "program": "our DFT code", "energy_above_hull_meV_per_atom": 0, "magnetic_order": "none"}, "notes_on_the_results": {"notes": ["The band edges are HSE06's, by our DFT code, 1.5 eV apart. Aligned by the mean electrostatic potential, HSE06's valence-band top lies 0.28 eV below r²SCAN+rVV10's, and its conduction-band bottom 0.22 eV above r²SCAN+rVV10's, whose gap is 0.98 eV with the supercell's settings. These values leave out spin–orbit coupling, which narrows the ground state's gap by 0.08 eV. Unless it is said below, a deep level stays put while those edges move, so its depth changes by that edge's shift.", "The defect's levels aren't settled, since at a charge of +4 the whole cell rearranged. Started from the same rearrangement, the perfect supercell gains nothing that matters in PBEsol, so the rearrangement is the defect's own, and reaches too far for this cell.", "The study goes on without counting those runs of the defect, so none of the numbers below is settled. That leaves no calculated state at a charge of +4, though one there may be stable. It may lie far lower, so any formation energy below may be far too high, and any charge beyond those that were calculated is a guess. As the Fermi level rises through the gap, the defect's charge goes from 0 to −1, then −2. (0/−1) isn't settled: at a charge of 0, a further hole may well be held like the one before it, but this method can't show by how much. (−1/−2) lies 0.76 eV above the valence-band top and 0.72 eV below the conduction-band bottom: its hole traps itself on and around one Au (one with 3 S neighbours). That comes from the closed shell's own orbital, counted from the band edge, which avoids the self-interaction that spreads such a carrier. This level moves with that edge, so HSE06's shift is no part of its depth. In our tests a carrier that spreads this far over its neighbours came out 0.2 to 0.3 eV too deep in a cell of the usual size. It isn't known whether the defect can turn positive.", "At a charge of −2, it has 4 S at 2.94 to 2.98 Å, where Sn had 4 S at 2.44 Å, and lies 0.4 Å off the site, and one S atom has moved 0.9 Å away from the defect's site. At a charge of −1 the defect has the trapped hole. 32% of its orbital is on one Au, with 18% on one S and 8% on another Au nearby. The first Au's 3 bonds to S, of 2.35 to 2.83 Å, change by between −0.29 and +0.02 Å.", "Formation energy, not settled: 1.81 eV with the Fermi level in mid-gap (2.50 eV or less at the valence-band top and 0.35 eV at the conduction-band bottom), under the conditions of growth that favour the defect most, with chemical potentials, counted from the elements at 0 K, of −4.97 eV for Ba and −1.55 eV for Sn, in equilibrium with solid AuS from our own calculations, solid BaAu₂S₂ and solid Ba₂SnS₅ (structure by analogy). Under the conditions that favour it least, it costs 0.57 eV more.", "At a charge of −1 the defect can capture an electron from the conduction-band bottom, which frees 0.72 eV. Its luminescence isn't settled, since its levels aren't, so these numbers are only for information. The atoms then move, by 5.4 amu^½ Å in mass-weighted distance, and give 0.32 eV to phonons, so the emission peaks at 0.40 eV. Of that relaxation, 0.12 eV is the correction for the cell's size, mostly for the ions' polarisation beyond it. The motion and its forces are only those within the cell. By the forces that set off that motion, the phonons' mean energy is 23 meV, and so the Huang–Rhys factor is 14. That makes the band 0.20 eV wide at half its height in the cold, and 0.31 eV at 300 K. The two states' parabolas cross 0.13 eV up, which is the classical barrier to capture without light. Any error in HSE06's gap passes into these energies.", "At a charge of +4 and +2 at least one starting structure didn't settle, or rearranged the whole cell, and is left out.", "These further numbers aren't settled. A state at a charge of 0 isn't counted, since this method can't put a further, loosely held hole on the same footing as the trapped first one. If it is counted, then by r²SCAN+rVV10's own states, at +3, +2, +1, 0, −1 and −2, without the trapped one, (0/−1) lies 0.12 eV above the valence-band top. A carrier in a wide orbital is counted from its band edge there, and moves with it from r²SCAN to HSE06. The energy of so spread a hole depends on the cell. At its one k-point, the perfect crystal's highest filled level lies 0.30 eV below the valence-band top.", "The remaining notes are on the crystal's structure and ground state.", "At its size, the gap in r²SCAN+rVV10 is typically 20 to 40% too narrow, by our tests, and can be under half the real one."]}, "run_times": {"this_property": ["Our DFT code, r²SCAN single point, 2 runs (16 atoms): 16 s (32 k-points) and 35 s (108 k-points) on 4 vCPUs (AMD EPYC).", "Our DFT code, r²SCAN single point with band energies (16 atoms, 32 k-points, bands at 54 k-points): 18 s on 16 vCPUs (AMD EPYC).", "Our DFT code, r²SCAN single point with band energies, 2 runs (16 atoms): 30 s (63 k-points, bands at 4 k-points) and 47 s (32 k-points, bands at 8 k-points) on 4 vCPUs.", "Our DFT code, HSE06 single point with band energies (16 atoms, 63 k-points, bands at 1 k-point): 1.9 min on 32 vCPUs (AMD EPYC).", "Our DFT code, r²SCAN DFPT Γ-point phonons, permittivity and Born charges with their ground state (16 atoms, 75 k-points, further k-points of its own for the field's response): 2.8 min on 16 vCPUs (AMD EPYC).", "pydefect, finite-size charge corrections, 34 runs: 2 to 4 s each on 4 vCPUs, summing to 87 s.", "Its runs, timed or not, include those on the perfect crystal, and any on an element, but not those behind its hull of competing phases."]}}